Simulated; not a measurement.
{"property": "structure and energy of a dislocation's core", "host": "Au", "host_structure": "fcc", "dislocation": "1/2⟨110⟩ edge dislocation", "burgers_vector": "1/2⟨110⟩, 2.89 Å long", "line": "⟨112⟩", "glide_plane": "{111}", "series": "The 1/2⟨110⟩ edge dislocation by host and by form, and the dislocations of Au.", "cell": "A periodic cell of 372 atoms, 5.0 Å long along the line, has two straight dislocations of opposite sign. Each lies 26 Å from the nearest other, and the cell was strained to cancel its mean normal stresses across the line, which leaves shear stresses of up to 0.2 GPa. Like dislocations repeat every 45 Å on a glide plane, which makes a split or spread core narrower than a lone one.", "method": "Plane-wave PAW DFT, at 0 K, with no vibrations or spin–orbit coupling. Every run has a cutoff of 330 eV (the middle of its fade, and below the program's default for many elements), with the DFT code's larger frozen core for Au, and Gaussian smearing of 0.25 eV. PBEsol relaxed the structures, at its own lattice. The values in r²SCAN and RPBE are single points on those, scaled to each one's own volume. Each supercell's energy follows the DFT code's search for lower electronic states, magnetic ones included. Forces are under 0.005 eV/Å on a 1×1×4 k-mesh that is shifted by a quarter step. The final energies are on eighteen shifted meshes, of 1×1×5 in PBEsol, r²SCAN and RPBE. Their mean stands for one with 3×3 points across the line, and four times as many along it as each has.", "search": "Classical potentials, fitted to other crystals of this sort or to this one, relaxed 60 starts from elasticity, some after heating. DFT relaxed 2 of their lowest results. Only neutral cells of this period were tried.", "definition": "Energies are for each Å of one dislocation, as the mean of the two. The excess is over the same atoms in the perfect crystal, and depends on this cell. The core's energy is that less the array's anisotropic elastic energy, for unsplit dislocations with a core radius of b. So it includes the splitting, whose width this cell sets. The excess volume is the cell's over the crystal's for the same atoms, at the crystal's length along the line. It includes the change that would cancel the final meshes' mean normal stresses across the line, by linear elasticity.", "known_errors": "Three cores were compared with electron micrographs, within a check that failed on semiconductors. r²SCAN makes Al's Lomer core compact, as seen. In PBEsol, Ti's prismatic edge is 7% too narrow, and the partials of Al's 60° dislocation are 24% too far apart (18–36% by other fits, with 30% allowed). Energies, bond lengths and all other cores, including every bcc one, are unchecked. In 8 split or spread cores, a cell with about a third fewer atoms raised the core's energy by 0.02 eV/Å (13%) on average, so a lone dislocation's is probably much lower, as the cell squeezes the splitting. Those tests of size had coarser k-meshes. The structure and its widths are from the relaxation's coarse mesh. In 58 tests of r²SCAN, PBEsol and RPBE on small cells, these settings gave forces within 0.5% of those at 600 eV with the default cores.", "doubts": ["Some of these results are doubtful; see the notes after them."], "excess_energy_eV_per_ang": {"PBEsol": 0.382, "r²SCAN": 0.305, "RPBE": 0.265}, "agreement": "They span 0.117 eV/Å, or 37% of their mean size.", "in_PBEsol": {"core_energy_eV_per_ang": 0.059, "elastic_energy_eV_per_ang": 0.323, "prefactor_K_eV_per_ang": 0.177, "excess_volume_ang3_per_ang": 3.2, "crystal": {"lattice_ang": {"a": 4.083}, "stiffness_GPa": {"C11": 192, "C12": 165, "C44": 34}}}, "structure_in_PBEsol": {"about": "z is along the line, and y normal to {111}. The atoms nearest to a core are given as element, x, y and z in Å from its middle, and Löwdin charge in e (less the cell's mean).", "cell_ang": [[45.25, 0.0, 0.0], [0.08, 28.13, 2.5], [0.0, 0.0, 5.0]], "one of the two cores": {"atoms_unlike_the_crystal's_by_common_neighbour_analysis_in_5.00_ang_of_line": {"hcp": 10, "other": 9}, "least_and_greatest_Voronoi_volume_percent_over_the_crystal's": [-1.4, 5.3], "x_ang_at_which_the_edge_component's_slip_reaches_10_25_50_75_and_90_percent": [-10.8, -5.9, 0.0, 6.0, 10.8], "atoms": ["Au 0.42 -0.85 2.15 0.00", "Au -0.96 -0.85 4.66 0.00", "Au 1.80 -0.87 4.68 0.00", "Au -2.34 -0.87 2.20 0.00", "Au 3.17 -0.89 2.24 0.00", "Au -3.72 -0.88 4.77 0.00", "Au 4.55 -0.89 4.81 0.00", "Au 0.47 1.51 3.69 -0.01", "Au -1.08 1.51 1.19 -0.01", "Au -5.09 -0.86 2.34 0.00", "Au 2.02 1.51 1.18 -0.01", "Au -2.64 1.52 3.66 -0.01", "Au 5.92 -0.86 2.39 0.00", "Au 3.58 1.51 3.64 -0.01", "Au -6.47 -0.82 4.92 0.00", "Au -4.20 1.53 1.11 -0.01", "Au 7.30 -0.81 4.96 0.00", "Au 5.14 1.53 1.09 -0.01", "Au -7.85 -0.75 2.48 0.00", "Au -5.76 1.57 3.56 -0.01", "Au 8.69 -0.73 2.51 0.00", "Au 6.69 1.57 3.54 -0.01", "Au -9.25 -0.67 0.02 0.00", "Au -7.30 1.62 1.01 -0.01", "Au 10.09 -0.65 0.05 0.00", "Au 8.23 1.63 1.00 0.00", "Au -10.65 -0.59 2.55 0.00", "Au -8.83 1.68 3.48 0.00", "Au 11.51 -0.57 2.57 0.00", "Au 9.75 1.69 3.47 0.00", "Au -12.07 -0.51 0.07 0.00", "Au -10.35 1.75 0.95 0.00", "Au 12.94 -0.50 0.08 0.00", "Au 0.42 -3.30 3.95 0.00", "Au -0.98 -3.30 1.45 0.00", "Au 11.26 1.76 0.95 0.00", "Au 1.82 -3.30 1.46 0.00", "Au -2.38 -3.30 3.97 0.00", "Au 3.22 -3.31 3.99 0.00", "Au -13.51 -0.45 2.57 0.00"]}}, "notes_on_the_results": {"doubts": ["Its shear moduli moved by 10 to 20% between the two finest k-meshes tried, and K and the core's energy rest on them."]}, "run_times": ["PBEsol relaxations of a clean dipole's atoms and cell, in the DFT code (372 atoms): 155 s on one H200.", "PBEsol single point of a clean dipole, with a search for lower electronic states, in the DFT code, 18 runs (372 atoms): 89 to 98 s each on one H100.", "r²SCAN single point of a clean dipole, with a search for lower electronic states, in the DFT code, 18 runs (372 atoms): 149 to 160 s each on one H100.", "RPBE single point of a clean dipole, with a search for lower electronic states, in the DFT code, 18 runs (372 atoms): 89 to 99 s each on one H100.", "PBEsol relaxations of a clean dipole's atoms and cell, in the DFT code (372 atoms): 216 s on one H100."]}